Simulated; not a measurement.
{"formula": "Fe2SeS3", "space_group": "Pm", "property": "electric field gradients and quadrupole couplings", "method": {"name": "r²SCAN", "program": "dft", "known_error": "In our tests on 74 crystals, 83 quadrupole couplings of various elements lay typically 10% from the measured ones, and within 25% four times in five, though small ones can be far off."}, "notes": ["The gradients are for atoms at rest. Vzz is the tensor's principal value of largest size. A coupling is the size of eQVzz/h, for the isotope's tabulated quadrupole moment Q (Stone, IAEA, INDC(NDS)-0833, 2021). A site's number counts its element's sites in the structure's order."], "structure": {"cell": {"a": 4.528, "b": 3.431, "c": 5.496, "beta": 90.92}, "sites": [["Fe", "1a", 0, 0, 0], ["Fe", "1b", 0.4854, 0.5, 0.5123], ["Se", "1a", 0.7895, 0, 0.382], ["S", "1a", 0.2037, 0, 0.6358], ["S", "1b", 0.2919, 0.5, 0.1292], ["S", "1b", 0.7, 0.5, 0.8816]], "relaxed_in": "r²SCAN", "starting_structure": "a calculated one from the Open Quantum Materials Database"}, "values": {"sites": {"Fe1": {"Vzz_1e21_V_per_m2": 2.68, "asymmetry": 0.36}, "Fe2": {"Vzz_1e21_V_per_m2": -3.54, "asymmetry": 0.41}, "Se": {"Vzz_1e21_V_per_m2": 35.0, "asymmetry": 0.24}, "S1": {"Vzz_1e21_V_per_m2": 14.3, "asymmetry": 0.25, "Vzz_axis": "towards a neighbouring Se", "isotope": "33S", "quadrupole_coupling_size_MHz": 23.9, "highest_NQR_line_MHz": 12.1}, "S2": {"Vzz_1e21_V_per_m2": 15.1, "asymmetry": 0.22, "Vzz_axis": "towards a neighbouring S", "isotope": "33S", "quadrupole_coupling_size_MHz": 25.3, "highest_NQR_line_MHz": 12.8}, "S3": {"Vzz_1e21_V_per_m2": 15.2, "asymmetry": 0.23, "Vzz_axis": "towards a neighbouring S", "isotope": "33S", "quadrupole_coupling_size_MHz": 25.5, "highest_NQR_line_MHz": 12.8}}}, "ground_state": {"method": "r²SCAN", "program": "dft", "energy_above_hull_meV_per_atom": 31, "magnetic_order": "none"}, "notes_on_the_results": {"notes": ["By Löwdin's projections, S1's p orbital along the axis of Vzz holds 1.23 electrons, and the two across it 1.57 each on average; S2's p orbital along the axis of Vzz holds 1.22 electrons, and the two across it 1.57 each on average; S3's p orbital along the axis of Vzz holds 1.22 electrons, and the two across it 1.57 each on average. These counts move charge from anions to cations, so they compare only between sites with like neighbours, and to about 0.03 electron. In our tests such counts followed large changes of a gradient, but not always those of about 10%.", "The remaining notes are on the crystal's structure and ground state.", "At its size, the gap in r²SCAN is typically 20 to 40% too narrow, by our tests, and can be under half the real one."]}, "run_times": {"this_property": ["r²SCAN single point with electric field gradients (6 atoms, 420 k-points): 23 s on 4 vCPUs (AMD EPYC).", "r²SCAN single point (6 atoms, 420 k-points): 28 s on 4 vCPUs (AMD EPYC).", "Together these used 3.4 vCPU-minutes."]}}